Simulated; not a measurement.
{"formula": "Pd8Ga", "space_group": "I4/mmm", "property": "Bader charges", "method": {"name": "r²SCAN, with Bader's analysis of the density", "program": "our DFT code", "known_error": "In our tests on over 100 crystals, our DFT code's and VASP's mean charges of an element differed by 0.01 e in the median, and by about 0.3 e at most, in perchlorates, where our DFT code's match a calculation with all the electrons."}, "notes": ["Sites are numbered by element in the order of the structure's list, and are given only where an element's atoms differ by 0.05 e or more.", "A Bader charge is not an oxidation state: in a salt it's usually smaller, and in an alloy it also counts how the atoms share the space.", "Our own script averages the atoms' charges, and gives any maximum of the density on a bond between two like atoms of a non-metal or metalloid to those atoms.", "Electrons between the atoms, as in an electride, count as an atom's unless the density has a maximum there."], "caution": "The crystal's structure or ground state is in some doubt; see the notes after the results.", "values": {"mean_charges_e": {"Pd": -0.1, "Ga": 0.77}, "charges_of_unlike_sites_e": {"Pd1": -0.16, "Pd2": -0.03}, "mean_basin_volumes_Å3": {"Pd": 15.4, "Ga": 10.9}}, "structure": {"cell": {"a": 9.546, "c": 2.942}, "sites": [["Pd", "8h", 0.3423, 0.3423, 0], ["Pd", "8i", 0.3343, 0, 0], ["Ga", "2a", 0, 0, 0]], "relaxed_in": "r²SCAN", "starting_structure": "a calculated one from the Alexandria database"}, "ground_state": {"method": "r²SCAN", "program": "our DFT code", "energy_above_hull_meV_per_atom": 45, "magnetic_order": "none"}, "notes_on_the_results": {"notes": ["The remaining notes are on the crystal's structure and ground state.", "Started from a learned potential's guess instead, DFT relaxes the crystal into another form, with space group I4/mmm and 14.77 Å³ per atom, which is 33 meV per atom lower.", "Another structure of this formula, one from OQMD in space group I4/mmm too, with much the same sites, lies 33 meV per atom below the crystal."]}, "run_times": {"this_property": ["Our DFT code, r²SCAN single point with Bader charges (9 atoms, 648 k-points): 27 s on 4 vCPUs (Intel Xeon)."]}}